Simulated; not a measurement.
{"formula": "LaRhAl", "space_group": "P-62m", "property": "Bader charges", "method": {"name": "r²SCAN, with Bader's analysis of the density", "program": "our DFT code", "known_error": "In our tests on over 100 crystals, our DFT code's and VASP's mean charges of an element differed by 0.01 e in the median, and by about 0.3 e at most, in perchlorates, where our DFT code's match a calculation with all the electrons."}, "notes": ["Sites are numbered by element in the order of the structure's list, and are given only where an element's atoms differ by 0.05 e or more.", "A Bader charge is not an oxidation state: in a salt it's usually smaller, and in an alloy it also counts how the atoms share the space.", "Our own script averages the atoms' charges, and gives any maximum of the density on a bond between two like atoms of a non-metal or metalloid to those atoms.", "Electrons between the atoms, as in an electride, count as an atom's unless the density has a maximum there."], "caution": "The crystal's structure or ground state is in some doubt; see the notes after the results.", "values": {"mean_charges_e": {"La": 1.32, "Rh": -2.13, "Al": 0.81}, "charges_of_unlike_sites_e": {"Rh1": -2.99, "Rh2": -1.7}, "mean_basin_volumes_Å3": {"La": 21.3, "Rh": 27.8, "Al": 13.7}}, "structure": {"cell": {"a": 7.133, "c": 4.281}, "sites": [["La", "3f", 0.4207, 0, 0], ["Rh", "1a", 0, 0, 0], ["Rh", "2d", "1/3", "2/3", 0.5], ["Al", "3g", 0.7756, 0, 0.5]], "relaxed_in": "r²SCAN", "starting_structure": "a calculated one from the Alexandria database"}, "ground_state": {"method": "r²SCAN", "program": "our DFT code", "energy_above_hull_meV_per_atom": 38, "magnetic_order": "none"}, "notes_on_the_results": {"notes": ["The remaining notes are on the crystal's structure and ground state.", "The crystal lies 38 meV per atom above another structure of this formula, one from the Materials Project in space group Pnma."]}, "run_times": {"this_property": ["Our DFT code, r²SCAN single point with Bader charges (9 atoms, 588 k-points): 36 s on 4 vCPUs (Intel Xeon)."]}}